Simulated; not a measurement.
{"formula": "Sr2CoScAsO3", "space_group": "P4/nmm", "property": "dilute substitutional solute", "of": {"solute": "Al"}, "method": {"name": "r²SCAN supercell, relaxed in a fixed cell and corrected for its strain", "program": "dft", "known_error": "In pure non-magnetic metals, plain r²SCAN missed 22 measured heats of solution by 0.13 eV on average and up to 0.5, 32 changes of volume by 0.6 Å³ and up to 3.8, with transition metals' the worst, and 18 bindings with a vacancy by 0.07 eV and up to 0.2, and all three heats at saturation were 0.3 to 0.7 eV too high; no compound was checked; no magnet was checked in this functional."}, "notes": ["An element's sites are numbered in the order in which the structure lists them.", "The remaining notes are on the crystal's structure and ground state.", "Without a U, r²SCAN can turn an insulating oxide or halide with moments into a metal.", "r²SCAN can give a metal moments that are too large, or that the real one lacks, and can choose the wrong order."], "caution": "Some of these results are doubtful; see the notes after them.", "structure": {"origin_choice": 2, "cell": {"a": 4.047, "c": 15.478}, "sites": [["Sr", "2c", 0.25, 0.25, 0.1821], ["Sr", "2c", 0.25, 0.25, 0.4124], ["Co", "2a", 0.75, 0.25, 0], ["Sc", "2c", 0.25, 0.25, 0.6957], ["As", "2c", 0.25, 0.25, 0.9258], ["O", "2c", 0.25, 0.25, 0.5679], ["O", "4f", 0.75, 0.25, 0.2827]], "relaxed_in": "r²SCAN", "starting_structure": "a calculated one from the Open Quantum Materials Database"}, "values": {"replaces": "Sc", "heat_of_solution_from_its_element_eV": -3.58, "chemical_potential_of_the_replaced_atom_for_that_heat_from_its_element_eV": -4.69, "heat_of_solution_at_saturation_eV": -0.07, "change_of_volume_Å3_per_solute_atom": -12.0}, "ground_state": {"method": "r²SCAN", "program": "dft", "energy_above_hull_meV_per_atom": 0, "magnetic_order": "ferromagnetic", "kind_of_order_is_decided_in_this_method": false}, "notes_on_the_results": {"notes": ["One atom of Al took the place of one of Sc or Co or Sr or As or O in a ferromagnetic supercell of 80 atoms that repeats every 9.0 Å, and the atoms were relaxed in the fixed cell. Each of seven unlike sites was calculated.", "Its heat of solution on Sc is −3.58 eV, counted from fcc Al (space group Fm-3m), so dissolving it gives off heat. That is for the growth of the host that favours the solute most, with a chemical potential, counted from the element at 0 K, of −4.69 eV for Sc, in equilibrium with elemental Co, solid SrO from the Materials Project, solid SrSc₂O₄ from the Materials Project and solid CoAs₂ from the Materials Project. The heat would be −0.28 eV on Co, 0.50 eV on Sr1, 0.91 eV on As, 1.63 eV on Sr2, 5.65 eV on O1 and 5.92 eV on O2, in the growth that favours each. So those differences needn't be site preferences. The Al prefers the site of Sc to that of Co by 3.55 eV where the host is grown poorest in Sc or Sr, the site of Sc to that of Co by 2.91 eV where it is poorest in Co, the site of Sc to that of Co by 2.46 eV where it is poorest in As, and the site of Sc to that of Co by 2.43 eV where it is poorest in O. At saturation the heat on Sc is −0.07 eV, with chemical potentials, counted from the elements at 0 K, of −3.04 eV for Al and −4.22 eV for Sc, in equilibrium with solid SrO from the Materials Project, solid SrCo₂As₂ from the Materials Project and solid Sr₆Sc₂Al₄O₁₅ (structure by analogy). That heat depends on how stable solid Sr₆Sc₂Al₄O₁₅ really is, for which only a predicted structure was used. With little or no cost even then, it may dissolve far beyond the dilute limit, or form a compound that isn't listed.", "With the Al on Sc, relaxing moves the nearest atoms: 5 O by 0.13 Å inwards on average. The Al ends 0.09 Å off the site, and as nearest neighbours has 5 O at 1.82 to 1.92 Å. By the cell's stress and the host's bulk modulus, each atom of Al would shrink the crystal by 12.0 Å³, or 76% of a mean atom's volume. For the fixed cell's strain, 0.03 eV has been taken off its energy there. For a large misfit, larger cells changed the heats by up to 0.2 eV in our three tests, and may change them by more. The Al has next to no moment. It leaves the crystal's net moment as it is.", "On Sr1 the Al would change the volume by −8.8 Å³, ends 0.80 Å off the site, has next to no moment, and has 4 O at 1.85 Å. On As it would change the volume by +4.5 Å³, has next to no moment, and has 4 Co at 2.34 Å. On Sr2 it would change the volume by +4.4 Å³, ends 0.61 Å off the site, has next to no moment, and has 1 O at 1.76 Å. On O1 it would change the volume by +21.8 Å³, has a moment of 0.60 μB along the host's, and has 1 Sc at 2.66 Å and 5 Sr at 2.79 to 3.14 Å.", "With the Al on Co, a check fails. It changes the moments of atoms over 5.1 Å away by up to 0.9 μB, so the supercell has left the crystal's magnetic state. That bears only on a much dearer site's figure.", "No site between the atoms was calculated. Each cell was relaxed again after the Al had been pushed 0.3 Å off its place, so that no symmetry could hold it. That gained no more than 0.02 eV. A lower form may still have been missed. Zero-point motion and the entropy of vibrations are left out.", "The remaining notes are on the crystal's structure and ground state.", "The magnetic order is undecided, since the lowest states are too close to rank with confidence."]}, "run_times": {"this_property": ["Choice of a supercell: 2 s on 16 vCPUs (AMD EPYC).", "r²SCAN single point, 3 runs (16 atoms, 600 k-points, spin-polarised): 2.0 to 3.5 min each on 16 vCPUs (AMD EPYC), summing to 8.9 min.", "r²SCAN single point, 8 runs (80 atoms, 120 k-points, spin-polarised): 5.5 to 11 min each on 32 vCPUs, summing to 62 min.", "r²SCAN relaxation in a fixed cell, 22 runs (80 atoms, 18 k-points, spin-polarised): from 2.0 min (5 steps) to 12 min (8 steps) on 16 vCPUs (AMD EPYC), summing to 2.0 h.", "Together these used 68 vCPU-hours.", "Its runs, timed or not, include those on the perfect crystal, but not any shared ones behind its elements' energies and its competing phases."]}}